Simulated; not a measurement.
{"formula": "Ca3BiP", "space_group": "Pm-3m", "property": "orbital make-up of the electronic states", "method": {"name": "r²SCAN+rVV10, with Löwdin's projections of the states", "program": "our DFT code", "known_error": "In our tests on 61 crystals, our DFT code and VASP agreed within 0.05 eV on a centre and 1 point on a share nine times in ten, but another choice of orbitals often changes a share by 10 to 60% of itself, and typically moves a centre by 0.1 eV, or by 0.3 for an early metal's d and 0.7 for a metal's p."}, "notes": ["Our DFT code projects the states on free atoms' orbitals, made orthogonal by Löwdin's method, and our own script averages over energy, so counts and shares are approximate.", "A shell's centre is the mean energy of the middle 80% of its filled states, over all its element's atoms, and its marks are the means around their 10% and 90% points. Its count includes its share of the bonds, so a formally empty shell has one too.", "Energies are from the valence-band top, and states are counted down to −17 eV. A shell may have gaps between its marks, so its centre is a mean and needn't be a level. Weight in a distant band can pull a mark far out, and the centre too.", "The shares of the highest filled and the lowest empty state are means over any states that are degenerate with them. Those within 0.3 eV can differ, since a flatter band nearby can outweigh that state.", "The empty d shell of Ca is projected on for the shares, and not for the counts.", "The d shell of Ca is wide enough to take in part of the neighbours' states, so its weight in the filled states can be too high.", "These states are calculated without spin–orbit coupling, which would split Bi 6p, and could mix or swap the make-up of the band edges.", "The remaining notes are on the crystal's structure and ground state.", "The ground state's two gaps alone don't show whether spin–orbit coupling has inverted the bands.", "Without spin–orbit coupling, the gap in r²SCAN+rVV10 of a compound of Pb, Bi or Po can be far wider than the real one, as it is in PbTe and Bi₂Te₃.", "With spin–orbit coupling a gap in r²SCAN+rVV10 is usually too narrow, unless the bands are inverted, so it needn't be nearer the real one than the gap without."], "caution": "Some of these results are doubtful; see the notes after them.", "structure": {"cell": {"a": 5.386}, "sites": [["Ca", "3c", 0, 0.5, 0.5], ["Bi", "1a", 0, 0, 0], ["P", "1b", 0.5, 0.5, 0.5]], "relaxed_in": "r²SCAN+rVV10", "starting_structure": "a calculated one from the Materials Project"}, "values": {"filled_shells": {"Bi 6s": {"electrons_per_atom": 1.9, "centre_eV": -9.96, "lower_mark_eV": -10.1, "upper_mark_eV": -9.9}, "Bi 6p": {"electrons_per_atom": 4.8, "centre_eV": -1.41, "lower_mark_eV": -2.7, "upper_mark_eV": -0.8}, "P 3p": {"electrons_per_atom": 5.0, "centre_eV": -2.42, "lower_mark_eV": -3.3, "upper_mark_eV": -1.3}}, "shares_within_0.3_eV_of_the_valence_band_top_percent": {"Bi 6p": 62, "P 3p": 24, "Ca 3d": 12, "the rest": 2}, "shares_within_0.3_eV_of_the_conduction_band_bottom_percent": {"Ca 3d": 44, "Bi 6s": 12, "Bi 6p": 2, "P 3p": 2, "the rest": 40}, "shares_of_the_highest_filled_state_percent": {"Bi 6p": 71, "P 3p": 27, "the rest": 2}, "shares_of_the_lowest_empty_state_percent": {"Bi 6s": 23, "Ca 3d": 17, "the rest": 60}}, "ground_state": {"method": "r²SCAN+rVV10", "program": "our DFT code", "energy_above_hull_meV_per_atom": 81, "magnetic_order": "none"}, "notes_on_the_results": {"notes": ["The rest of the states lies in shells that aren't named, such as most elements' outer s, or in no orbital, as between the atoms. At the conduction-band bottom it is so large that the named shells are a poor description. Most metals' empty p shells aren't projected on, so their neighbours' counts and shares take in part of that weight.", "The remaining notes are on the crystal's structure and ground state.", "The crystal lies 81 meV per atom above another structure of this formula, one from OQMD in space group Pnma."]}, "run_times": {"this_property": ["Our DFT code, r²SCAN+rVV10 single point with density of states, 2 runs (5 atoms, 6×6×6 k-mesh, 11×11×11 k-mesh for the density of states): 10 to 12 s each on 4 vCPUs (AMD EPYC).", "Of these, the runs added for the analysis of the shells (methods run: r²SCAN+rVV10) used 40 vCPU-seconds.", "Of these, the runs added for the analysis of the band edges (methods run: r²SCAN+rVV10) used 48 vCPU-seconds.", "A calculation may also rest on runs that weren't added for it."]}}